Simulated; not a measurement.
{"formula": "Na3FeS3", "space_group": "P2_1/c", "property": "altermagnetism and spin splitting", "method": {"name": "r²SCAN", "program": "dft", "known_error": "Its classing of a given order agreed with a second analysis for all 137 antiferromagnets in our tests, so it is as sure as the calculated order and structure."}, "notes": ["The remaining notes are on the crystal's structure and ground state.", "r²SCAN can choose the wrong magnetic order, or give one to a crystal that really has none."], "caution": "The crystal's structure or ground state is in some doubt; see the notes after the results.", "structure": {"cell": {"a": 7.116, "b": 6.855, "c": 14.441, "beta": 119.91}, "sites": [["Na", "4e", 0.0563, 0.018, 0.2829], ["Na", "4e", 0.2732, 0.5127, 0.614], ["Na", "4e", 0.3061, 0.0129, 0.596], ["Fe", "4e", 0.3445, 0.6315, 0.4227], ["S", "4e", 0.0544, 0.7486, 0.4263], ["S", "4e", 0.3455, 0.7296, 0.2748], ["S", "4e", 0.3438, 0.2015, 0.9271]], "relaxed_in": "r²SCAN", "starting_structure": "a calculated one from the Materials Project"}, "values": {"is_altermagnet": false, "largest_spin_moment_within_a_sphere_μB": 3.45, "best_other_order_less_best_altermagnet_meV_per_magnetic_atom": -177}, "ground_state": {"method": "r²SCAN", "program": "dft", "energy_above_hull_meV_per_atom": 0, "magnetic_order": "antiferromagnetic"}, "notes_on_the_results": {"notes": ["In the calculated order, spins are opposed in all of the Fe–Fe pairs at 2.87 Å. The real crystal's pattern can be another.", "It isn't an altermagnet, since an inversion takes one spin's atoms to the other's, which makes the two spins' bands the same at every k-point. Of the orders that were searched, the best altermagnet lies 177 meV per Fe higher. That compares the best order of each sort on the structure and k-points of the search's rougher runs, and so leaves out what each gains by relaxing.", "The remaining notes are on the crystal's structure and ground state.", "Without a U, the gap in r²SCAN of a compound with moments on an open d shell can be several times too narrow."]}}